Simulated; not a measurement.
{"formula": "Na2Ga2GeS6", "space_group": "Fdd2", "property": "a U for most anions' p and metals' d shells, and the gap", "method": {"name": "ACBN0, starting from the crystal as relaxed in r²SCAN", "program": "Octopus 16.4; Quantum ESPRESSO 7.5", "run_in": "PBEsol+U by ACBN0", "as_run": ["Octopus calculated a U, less its J, for each shell below, from its own orbitals and occupations by ACBN0, self-consistently in PBEsol, without spin or spin–orbit coupling and with no atom moved."], "by_quantity": ["band gap: PBEsol with ACBN0's U's"], "in_general": "ACBN0 gives most anions' p shells and most metals' filled or filling d shells a U, from their Hartree–Fock energy, self-consistently in PBEsol without spin–orbit coupling. Its orbitals aren't orthogonalised, which can change gaps by 1 eV. A magnet starts from its ground state's order, and its orbitals' states aren't searched. On 67 crystals, four magnetic, our tests missed measured gaps by 0.5 eV on average, and by up to 2.4. Octopus calculates the U's and the bands, and Quantum ESPRESSO checks the gap with the same U's. Our own scripts read the gaps from them."}, "notes": ["Octopus calculated a U, less its J, for each shell below, from its own orbitals and occupations by ACBN0, self-consistently in PBEsol, without spin or spin–orbit coupling and with no atom moved.", "The band edges were sought on the k-mesh, and at the ground state's own edges and nearest valleys."], "structure": {"cell": {"a": 12.588, "b": 22.667, "c": 7.322}, "sites": [["Na", "16b", 0.0834, 0.2049, 0], ["Ga", "16b", 0.1092, 0.1171, 0.538], ["Ge", "8a", 0, 0, 0.2536], ["S", "16b", 0.0502, 0.4251, 0.5806], ["S", "16b", 0.0643, 0.3612, 0.0689], ["S", "16b", 0.1109, 0.2735, 0.6763]], "relaxed_in": "r²SCAN", "starting_structure": "a measured one from the Crystallography Open Database"}, "values": {"band_gap_by_ACBN0_in_eV": 3.76, "mean_U_of_the_most_electronegative_anion's_p_shell_by_ACBN0_in_eV": 5.0}, "notes_on_the_results": {"notes": ["Hubbard U: Ga 3d 19.86, Ge 3d 20.74, S1 3p 4.92, S2 3p 5.01 and S3 3p 4.93 eV. No other shell gets one. A state counts towards a U by its share on that shell, so the U is smaller, often by half, where the shell's band mixes with another.", "Band gap: those U's give 3.76 eV (Quantum ESPRESSO, which checks it, gives 3.79 eV). It is direct. In plain PBEsol, on the same structure, the gap is 2.63 eV."]}, "run_times": {"this_calculation": ["Octopus, PBEsol ACBN0 self-consistent DFT+U ground state with a second run without U (22 atoms, 2×2×2 k-mesh, 70×44×44 real-space grid): 69 min on 16 vCPUs (AMD EPYC)."]}}